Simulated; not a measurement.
{"formula": "KAg2CuSe2", "space_group": "C2/m", "property": "band gap", "method": {"name": "HSE06, without phonons or spin–orbit coupling, but for the values that name the coupling", "program": "dft", "known_error": "In our tests on 80 compounds of Cu or Ag, HSE06 missed the measured gap by 0.35 eV on average, and was usually too narrow."}, "notes": ["The change that spin–orbit coupling makes to the gap is from HSE06 made self-consistent with it.", "Coordinates of k are in the reciprocal axes of the conventional cell."], "structure": {"cell": {"a": 16.014, "b": 4.215, "c": 8.691, "beta": 111.72}, "sites": [["K", "4i", 0.1287, 0, 0.05], ["Ag", "4i", 0.0648, 0, 0.4255], ["Ag", "4i", 0.3136, 0, 0.571], ["Cu", "4i", 0.3856, 0, 0.3285], ["Se", "4i", 0.2011, 0, 0.7236], ["Se", "4i", 0.4924, 0, 0.7711]], "relaxed_in": "r²SCAN", "starting_structure": "a calculated one, made by putting other elements into a structure from the Materials Project or the Crystallography Open Database and relaxing it with the learned potential PET-OMat"}, "values": {"band_gap_eV": 0.65, "gap_type": "indirect", "valence_top_at": "zone-boundary point k = (1, 0, −0.5)", "conduction_bottom_at": "Γ", "least_direct_gap_eV": 0.75, "least_direct_gap_at": "Γ", "band_gap_with_spin_orbit_eV": 0.65, "least_direct_gap_with_spin_orbit_eV": 0.72}, "ground_state": {"method": "r²SCAN", "program": "dft", "energy_above_hull_meV_per_atom": 27, "band_gap_eV": 0.08, "magnetic_order": "none"}, "run_times": {"this_property": ["HSE06 single point with band energies, 4 runs (12 atoms): from 27 s (20 k-points, bands at 2 k-points) to 56 s (60 k-points, bands at 5 k-points) on 16 vCPUs (Intel Xeon), summing to 2.6 min.", "HSE06 single point, 2 runs (12 atoms): 27 s (20 k-points) and 54 s (60 k-points) on 16 vCPUs (Intel Xeon).", "r²SCAN+SOC single point with band energies (12 atoms, 108 k-points, with a search for the band edges over many further k-points): 63 s on 16 vCPUs (Intel Xeon).", "HSE06+SOC single point (12 atoms, 20 k-points): 4.7 min on 16 vCPUs (Intel Xeon).", "HSE06+SOC single point with band energies (12 atoms, 20 k-points, bands at 5 k-points): 2.4 min on 32 vCPUs (Intel Xeon).", "Together these used 3.9 vCPU-hours."]}}